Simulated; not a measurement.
{"formula": "Au6InGa2", "space_group": "C2/c", "property": "Bader charges", "method": {"name": "r²SCAN, with Bader's analysis of the density", "program": "our DFT code", "known_error": "In our tests on over 100 crystals, our DFT code's and VASP's mean charges of an element differed by 0.01 e in the median, and by about 0.3 e at most, in perchlorates, where our DFT code's match a calculation with all the electrons."}, "notes": ["Sites are numbered by element in the order of the structure's list, and are given only where an element's atoms differ by 0.05 e or more.", "A Bader charge is not an oxidation state: in a salt it's usually smaller, and in an alloy it also counts how the atoms share the space.", "Our own script averages the atoms' charges, and gives any maximum of the density on a bond between two like atoms of a non-metal or metalloid to those atoms.", "Electrons between the atoms, as in an electride, count as an atom's unless the density has a maximum there.", "The values leave out spin–orbit coupling."], "structure": {"cell": {"a": 16.928, "b": 9.042, "c": 4.426, "beta": 102.13}, "sites": [["Au", "8f", 0.0697, 0.1011, 0.0435], ["Au", "8f", 0.1139, 0.3938, 0.3027], ["Au", "8f", 0.2461, 0.3945, 0.853], ["In", "4e", 0, 0.6427, 0.25], ["Ga", "8f", 0.1625, 0.1557, 0.6045]], "relaxed_in": "r²SCAN", "starting_structure": "a calculated one from the Alexandria database"}, "values": {"mean_charges_e": {"Au": -0.38, "In": 0.83, "Ga": 0.74}, "charges_of_unlike_sites_e": {"Au1": -0.38, "Au2": -0.41, "Au3": -0.36}, "mean_basin_volumes_Å3": {"Au": 20.5, "In": 16.9, "Ga": 12.8}}, "ground_state": {"method": "r²SCAN", "program": "our DFT code", "energy_above_hull_meV_per_atom": 28, "magnetic_order": "none"}, "run_times": {"this_property": ["Our DFT code, r²SCAN single point with Bader charges (18 atoms, 270 k-points): 68 s on 16 vCPUs (Intel Xeon)."]}}